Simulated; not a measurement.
{"material": "Sn(100) on ScPO₄(100) (zircon structure)", "family": "metal films on oxides and halides", "design": {"metal": "Sn(100)", "substrate": "ScPO4(100)"}, "interface": "Sn(100) on ScPO₄(100) (zircon structure)", "metal_structure": "β-tin", "model": "A clean film on a clean face, at 0 K. It is strained to a common cell with at least six of its atoms to a layer, and never to a smaller one or a multiple of that, even where the two lattices match, so it usually meets the face at many different sites. The work of adhesion is the work to part them, or twice the metal's surface energy if that is less. The contact angle follows from it by the Young–Dupré equation.", "method": "r²SCAN+rVV10 with PAW at 450 eV, in the DFT code. The learned potential PET-MAD searched for the face's reconstruction and the film's placing, and DFT relaxed the lowest that it found, with the ceramic's lower half held and the film's outer layers rigid. There is no dipole correction. Each material's crystal and surface energy, and an insulator's band edges, were calculated once beforehand, and aren't among this design's timed runs.", "check_against_measurements": {"summary": "The work of adhesion was compared with published wetting, mostly read at second hand (Harding 1970, Ogino 1973, Li 1992, Gladkikh 2015, and others). Nearly all is of liquid drops, whose works were divided by 0.78, the median ratio of the liquids' measured tensions to the calculated surface energies. On 46 pairs, changes were 0.73 J/m² off, against 0.84 for predicting none, but changes of substrate alone were no better than predicting none, and Fe, Co and Ni on silica came out about 1 J/m² too low. So the least change is supported only for a change of metal. A single contact angle, fitted to all pairs, does better, at 0.60. Pairs that reacted in the laboratory were left out, though some are allowed here, such as Ti on MgO. The angle was not scored, and the height and the barrier are unchecked. Three pairs that were found later, on Y₂O₃ and BaTiO₃, were missed by 0.4 to 0.6 J/m², and leave those figures nearly as they are. Only 16 of the listed crystals were compared, so the rest are unchecked, as are films of Sb, Bi and compounds.", "properties": {"work of adhesion": {"bar": "missed, with an error in a change of 0.73 J/m² where at most 0.45 was allowed, and 73% of signs right where 80% were needed", "least_change_taken_as_resolved": "0.8 J/m²"}}, "failed": {"a work of adhesion's change between two substrates": "an error in a change of 0.68 J/m², against a bar of 0.45 and 0.60 for predicting no change"}}, "work_of_adhesion_J_per_m2": 0.44, "work_to_part_J_per_m2": 0.44, "work_to_part_before_sides_relax_J_per_m2": 0.51, "work_to_part_by_PET_MAD_J_per_m2": 0.13, "given_back_as_sides_relax_J_per_m2": {"film": 0.03, "ceramic": 0.05}, "contact_angle_degrees": 105, "metal_surface_energy_J_per_m2": 0.59, "ceramic_surface_energy_mean_of_both_faces_J_per_m2": 0.94, "first_layer_above_highest_ceramic_atom_angstrom": 2.47, "first_layer_to_nearest_ceramic_atom": {"Sn–O": {"least_angstrom": 2.67, "mean_angstrom": 3.14, "film_atoms": 8, "film_atoms_near_the_least": 4, "near_means_within_angstrom": 0.35}, "Sn–Sc": {"least_angstrom": 3.68, "mean_angstrom": 4.07, "film_atoms": 8, "film_atoms_near_the_least": 4, "near_means_within_angstrom": 0.35}, "Sn–P": {"least_angstrom": 3.81, "mean_angstrom": 4.03, "film_atoms": 8, "film_atoms_near_the_least": 6, "near_means_within_angstrom": 0.35}}, "in_the_top_angstrom_of_a_cell_of_the_bare_face": "2 O", "area_angstrom2": 76.0, "film_principal_strains": [0.0555, -0.0273], "angle_as_laid_between_film_shortest_in_plane_bond_and_face_shortest_repeat_degrees": 43.4, "k_mesh": [4, 2, 1], "electron_barrier_with_HSE06_edges_eV": 2.13, "ceramic_HSE06_gap_on_its_mesh_eV": 6.75, "barrier_range_over_the_middle_atoms_eV": 0.15, "barrier_definition": "The bulk's HSE06 conduction edge, lined up on the electrostatic potential at the slab's middle atoms, less the slab's r²SCAN+rVV10 Fermi level. The range is the span of those atoms' line-ups. That span is between single sites of a thin, relaxed slab, and isn't the mean's error. In 173 test designs the innermost atoms alone moved the mean by at most about 0.25 eV.", "bulk_HSE06_and_r2SCAN_edges_seconds_on_16_CPUs": 99, "crystals": ["ScPO₄ is indexed in I41/amd, with a = 6.565 Å, c = 5.790 Å, as DFT relaxed it. It started from the Crystallography Open Database's entry 9001949, which PET-MAD relaxed first."], "structure_relaxed_by_PET_MAD": {"cell_angstrom": [[0.0, 6.565, 0.0], [-11.579, 0.0, 0.0], [0.0, 0.0, 31.384]], "elements": ["O", "O", "O", "O", "Sc", "Sc", "Sc", "Sc", "P", "P", "O", "O", "P", "P", "O", "O", "O", "O", "O", "O", "O", "O", "O", "O", "O", "O", "O", "O", "Sc", "Sc", "Sc", "Sc", "P", "P", "P", "P", "O", "O", "O", "O", "O", "O", "O", "O", "O", "O", "O", "O", "O", "O", "O", "O", "Sc", "Sc", "Sc", "Sc", "P", "P", "P", "P", "O", "O", "O", "O", "O", "O", "O", "O", "O", "O", "O", "O", "Sn", "Sn", "Sn", "Sn", "Sn", "Sn", "Sn", "Sn", "Sn", "Sn", "Sn", "Sn", "Sn", "Sn", "Sn", "Sn", "Sn", "Sn", "Sn", "Sn", "Sn", "Sn", "Sn", "Sn", "Sn", "Sn", "Sn", "Sn", "Sn", "Sn", "Sn", "Sn"], "positions_angstrom": [[-1.841, 0.001, 5.501], [-7.631, 0.001, 5.501], [-2.501, 3.282, 5.5], [-8.291, 3.282, 5.5], [-4.249, 3.284, 6.745], [-10.039, 3.284, 6.745], [-5.882, 0.0, 6.744], [-0.093, 0.0, 6.744], [-2.889, 0.0, 6.591], [-8.678, 0.0, 6.591], [-3.914, 5.397, 6.571], [-9.703, 5.397, 6.571], [-1.454, 3.283, 6.59], [-7.244, 3.283, 6.59], [-3.911, 1.169, 6.576], [-9.701, 1.169, 6.576], [-0.43, 2.115, 6.573], [-6.219, 2.115, 6.573], [-0.43, 4.452, 6.573], [-6.22, 4.452, 6.573], [-1.984, 6.563, 7.872], [-7.774, 6.563, 7.872], [-2.358, 3.284, 7.872], [-8.148, 3.284, 7.872], [-5.323, 6.564, 8.785], [-11.112, 6.564, 8.785], [-4.81, 3.283, 8.785], [-10.6, 3.283, 8.785], [-1.448, 0.0, 9.972], [-7.237, 0.0, 9.972], [-2.895, 3.282, 9.972], [-8.685, 3.282, 9.972], [-5.79, 3.282, 9.972], [-0.0, 3.282, 9.972], [-4.342, 0.0, 9.972], [-10.132, 0.0, 9.972], [-0.975, 4.47, 9.972], [-6.765, 4.47, 9.972], [-3.367, 5.378, 9.972], [-9.157, 5.378, 9.972], [-0.975, 2.095, 9.972], [-6.765, 2.095, 9.972], [-3.367, 1.187, 9.972], [-9.157, 1.187, 9.972], [-4.819, 3.284, 11.176], [-10.605, 3.284, 11.173], [-5.314, 0.001, 11.175], [-11.105, 0.001, 11.175], [-2.375, 3.281, 12.107], [-8.163, 3.279, 12.116], [-1.971, 6.565, 12.116], [-7.761, 6.57, 12.107], [-4.28, 3.281, 13.204], [-10.079, 3.282, 13.187], [-5.851, 6.564, 13.199], [-0.055, 6.561, 13.202], [-2.898, 6.566, 13.36], [-8.685, 6.566, 13.356], [-1.448, 3.283, 13.354], [-7.235, 3.284, 13.361], [-3.914, 1.171, 13.384], [-9.701, 1.171, 13.382], [-0.433, 2.11, 13.367], [-6.226, 2.109, 13.379], [-3.91, 5.392, 13.375], [-9.697, 5.391, 13.363], [-0.433, 4.455, 13.376], [-6.224, 4.455, 13.382], [-1.879, 6.575, 14.495], [-7.662, 6.564, 14.483], [-2.466, 3.285, 14.485], [-8.262, 3.288, 14.492], [-2.446, 6.895, 17.087], [0.412, 8.721, 17.061], [-5.377, 5.433, 17.05], [-8.239, 10.17, 17.07], [-4.86, 8.91, 17.001], [-2.035, 10.462, 17.2], [-7.828, 7.166, 17.19], [-10.639, 5.644, 16.988], [-2.591, 10.215, 20.115], [0.426, 5.331, 19.923], [-5.372, 8.615, 19.93], [-8.374, 6.94, 20.112], [-1.955, 7.223, 20.081], [-10.698, 8.9, 19.976], [-4.906, 5.619, 19.964], [-7.749, 10.511, 20.08], [-2.61, 6.905, 22.95], [0.284, 8.546, 22.95], [-5.505, 5.264, 22.95], [-8.4, 10.188, 22.95], [-4.782, 8.957, 22.95], [-1.887, 10.598, 22.95], [-7.676, 7.316, 22.95], [-10.571, 5.674, 22.95], [-2.61, 10.188, 25.884], [0.284, 5.264, 25.884], [-5.505, 8.546, 25.884], [-8.4, 6.905, 25.884], [-1.887, 7.316, 25.884], [-10.571, 8.957, 25.884], [-4.782, 5.674, 25.884], [-7.676, 10.598, 25.884]]}, "structure_relaxed_by_DFT": {"cell_angstrom": [[0.0, 6.565, 0.0], [-11.579, 0.0, 0.0], [0.0, 0.0, 31.384]], "elements": ["O", "O", "O", "O", "Sc", "Sc", "Sc", "Sc", "P", "P", "O", "O", "P", "P", "O", "O", "O", "O", "O", "O", "O", "O", "O", "O", "O", "O", "O", "O", "Sc", "Sc", "Sc", "Sc", "P", "P", "P", "P", "O", "O", "O", "O", "O", "O", "O", "O", "O", "O", "O", "O", "O", "O", "O", "O", "Sc", "Sc", "Sc", "Sc", "P", "P", "P", "P", "O", "O", "O", "O", "O", "O", "O", "O", "O", "O", "O", "O", "Sn", "Sn", "Sn", "Sn", "Sn", "Sn", "Sn", "Sn", "Sn", "Sn", "Sn", "Sn", "Sn", "Sn", "Sn", "Sn", "Sn", "Sn", "Sn", "Sn", "Sn", "Sn", "Sn", "Sn", "Sn", "Sn", "Sn", "Sn", "Sn", "Sn", "Sn", "Sn"], "positions_angstrom": [[-1.841, 0.001, 5.501], [-7.631, 0.001, 5.501], [-2.501, 3.282, 5.5], [-8.291, 3.282, 5.5], [-4.249, 3.284, 6.745], [-10.039, 3.284, 6.745], [-5.882, 0.0, 6.744], [-0.093, 0.0, 6.744], [-2.889, 0.0, 6.591], [-8.678, 0.0, 6.591], [-3.914, 5.397, 6.571], [-9.703, 5.397, 6.571], [-1.454, 3.283, 6.59], [-7.244, 3.283, 6.59], [-3.911, 1.169, 6.576], [-9.701, 1.169, 6.576], [-0.43, 2.115, 6.573], [-6.219, 2.115, 6.573], [-0.43, 4.452, 6.573], [-6.22, 4.452, 6.573], [-1.984, 6.563, 7.872], [-7.774, 6.563, 7.872], [-2.358, 3.284, 7.872], [-8.148, 3.284, 7.872], [-5.323, 6.564, 8.785], [-11.112, 6.564, 8.785], [-4.81, 3.283, 8.785], [-10.6, 3.283, 8.785], [-1.448, 0.0, 9.972], [-7.237, 0.0, 9.972], [-2.895, 3.282, 9.972], [-8.685, 3.282, 9.972], [-5.79, 3.282, 9.972], [-0.0, 3.282, 9.972], [-4.342, 0.0, 9.972], [-10.132, 0.0, 9.972], [-0.975, 4.47, 9.972], [-6.765, 4.47, 9.972], [-3.367, 5.378, 9.972], [-9.157, 5.378, 9.972], [-0.975, 2.095, 9.972], [-6.765, 2.095, 9.972], [-3.367, 1.187, 9.972], [-9.157, 1.187, 9.972], [-4.808, 3.279, 11.156], [-10.597, 3.28, 11.156], [-5.325, -0.003, 11.156], [-11.115, -0.002, 11.156], [-2.387, 3.269, 12.056], [-8.178, 3.266, 12.054], [-1.961, 6.549, 12.058], [-7.752, 6.553, 12.054], [-4.291, 3.26, 13.234], [-10.084, 3.259, 13.227], [-5.85, 6.541, 13.232], [-0.059, 6.542, 13.237], [-2.903, 6.547, 13.293], [-8.691, 6.546, 13.292], [-1.449, 3.264, 13.293], [-7.239, 3.264, 13.291], [-3.914, 1.153, 13.308], [-9.701, 1.153, 13.314], [-0.448, 2.086, 13.289], [-6.241, 2.085, 13.295], [-3.903, 5.368, 13.295], [-9.69, 5.367, 13.288], [-0.437, 4.435, 13.31], [-6.23, 4.436, 13.306], [-1.894, 6.557, 14.434], [-7.677, 6.55, 14.426], [-2.46, 3.27, 14.431], [-8.258, 3.273, 14.424], [-2.478, 6.997, 17.052], [0.575, 8.788, 16.75], [-5.232, 5.522, 16.738], [-8.246, 10.302, 17.048], [-4.979, 8.954, 16.745], [-1.994, 10.464, 17.059], [-7.804, 7.196, 17.061], [-10.771, 5.66, 16.74], [-2.558, 10.262, 19.957], [0.476, 5.436, 19.666], [-5.314, 8.728, 19.669], [-8.351, 6.984, 19.96], [-1.886, 7.291, 19.96], [-10.664, 8.993, 19.68], [-4.859, 5.721, 19.666], [-7.679, 10.582, 19.965], [-2.588, 6.967, 22.784], [0.306, 8.608, 22.784], [-5.483, 5.326, 22.784], [-8.378, 10.25, 22.784], [-4.76, 9.019, 22.784], [-1.865, 10.66, 22.784], [-7.654, 7.377, 22.784], [-10.549, 5.736, 22.784], [-2.588, 10.25, 25.717], [0.306, 5.326, 25.717], [-5.483, 8.608, 25.717], [-8.378, 6.967, 25.717], [-1.865, 7.377, 25.717], [-10.549, 9.019, 25.717], [-4.76, 5.736, 25.717], [-7.655, 10.66, 25.717]]}, "run_times": ["search of a film's placings with PET-MAD (104 atoms): 83 s on 16 vCPUs (AMD EPYC).", "r²SCAN+rVV10 relaxation of a slab, 5 runs (32 to 104 atoms): 32 to 179 s each on 16 vCPUs (AMD EPYC, Intel Xeon).", "r²SCAN+rVV10 levels of a slab (104 atoms): 44 s on 16 vCPUs (AMD EPYC)."]}